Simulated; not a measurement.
{"formula": "BaN", "space_group": "Cmmm", "property": "electric field gradients and quadrupole couplings", "method": {"name": "r²SCAN+rVV10", "program": "dft", "known_error": "In our tests on 74 crystals, 83 quadrupole couplings of various elements lay typically 10% from the measured ones, and within 25% four times in five, though small ones can be far off."}, "notes": ["The gradients are for atoms at rest. Vzz is the tensor's principal value of largest size. A coupling is the size of eQVzz/h, for the isotope's tabulated quadrupole moment Q (Stone, IAEA, INDC(NDS)-0833, 2021). A site's number counts its element's sites in the structure's order."], "caution": "Some of these results are doubtful; see the notes after them.", "values": {"sites": {"Ba1": {"Vzz_1e21_V_per_m2": -22.0, "asymmetry": 0.9, "isotope": "137Ba", "quadrupole_coupling_size_MHz": 125, "highest_NQR_line_MHz": 70.7}, "Ba2": {"Vzz_1e21_V_per_m2": 22.0, "asymmetry": 0.93, "isotope": "137Ba", "quadrupole_coupling_size_MHz": 125, "highest_NQR_line_MHz": 71.1}, "N": {"Vzz_1e21_V_per_m2": 3.43, "asymmetry": 0.59, "Vzz_axis": "along a", "isotope": "14N", "quadrupole_coupling_size_MHz": 1.7, "highest_NQR_line_MHz": 1.52}}}, "structure": {"cell": {"a": 5.793, "b": 6.612, "c": 5.507}, "sites": [["Ba", "2a", 0, 0, 0], ["Ba", "2c", 0.5, 0, 0.5], ["N", "4i", 0, 0.405, 0]], "relaxed_in": "r²SCAN+rVV10", "starting_structure": "a calculated one from the Alexandria database"}, "ground_state": {"method": "r²SCAN+rVV10", "program": "dft", "energy_above_hull_meV_per_atom": 114, "magnetic_order": "none"}, "notes_on_the_results": {"notes": ["By Löwdin's projections, N's p orbital along the axis of Vzz holds 1.20 electrons, and the two across it 1.29 each on average. These counts move charge from anions to cations, so they compare only between sites with like neighbours, and to about 0.03 electron. In our tests an imbalance of under 0.2 electron followed the gradient poorly.", "At Ba1 and Ba2, a coarser mesh of k-points may change the gradient by up to a quarter, or by 0.04 × 10²¹ V/m² where it is small.", "Where the asymmetry is near 1, Vzz's sign and axis say little.", "The remaining notes are on the crystal's structure and ground state.", "Another structure of this formula, one built by analogy with a form of SrN, in space group C2/m, lies 91 meV per atom below the crystal."]}, "run_times": {"this_property": ["r²SCAN+rVV10 single point with electric field gradients, 2 runs (4 atoms): 13 s (3,920 k-points) and 21 s (9,702 k-points) on 16 vCPUs (Intel Xeon).", "r²SCAN+rVV10 single point (4 atoms, 2,016 k-points): 9 s on 16 vCPUs (Intel Xeon).", "Together these used 11 vCPU-minutes."]}}